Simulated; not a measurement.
{"step": "CH3C(C)C(CH3)CHO* + O* → CH3C(C)C(CH3)CO* + OH*", "face": "Ru(10-15)", "about": "Part of a network of reactions for the thermal atomic layer deposition of Ru on itself. The slab was cut from the crystal at rev-vdW-DF2's lattice (a = 2.711, c = 4.276 Å), and is 7.2 Å thick, with its lowest 50% of atoms held. It has narrow (0001) terraces, between steps of both close-packed sorts. In rev-vdW-DF2's tests of this slab with Cl, CO and an adatom, a finer k-mesh than the energies' moved an energy of adsorption by up to 0.01 eV (0.6%), a wider cell (where the site was the same) by 0.01 eV (0.6%), and more held layers by 0.13 eV (7.0%), where the percentages are of those energies' mean size.", "method": "Plane-wave PAW DFT in our DFT code. rev-vdW-DF2 made the structures and vibrations, from starts that learned potentials proposed, and r²SCAN+rVV10, optB88-vdW and RPBE are single points on those structures. optB88-vdW is close kin to rev-vdW-DF2, so their agreement shows little, and RPBE has no dispersion, so it binds large fragments too weakly. A star marks what is adsorbed. Each fragment is alone in its cell on a clean face, where a film that grows is crowded and rough. Energies are electronic, with no zero-point energy unless they say so. The slab is Ru80, with its lowest 40 atoms held, in a cell of 1.35 nm² by 25 Å, with a dipole correction. Its k-mesh is 2×2 shifted for structures and 3×3 for energies, which are extrapolated from a Gaussian smearing of 0.2 eV. Each energy had a search for lower electronic states. rev-vdW-DF2's also tested for a magnet, and the other methods have spin only where it found one. Wavenumbers are with the slab held still, so by the reduced mass the stretch of a bond to one of its atoms is too low, by up to about half where that atom is much the lighter. Reactants and products are each at their lowest found, and apart, from runs that aren't among those timed here. Atoms count as bonded within 1.22 times the sum of their covalent radii plus 0.1 Å, and hollows of different stacking aren't told apart.", "search": "The learned potential PET-MAD began 18 scans and 40 guesses with the bonds half made, and refined the lowest, which it also tried at 24 other places. Another learned potential climbed from 32 copies of the lowest tops. DFT tried 2 of the lowest paths, and a lower one may exist. Moves between sites and conformers are taken to be faster than the step. One calculator jumped between all these structures, which is the likely cause of any warning on its trajectory's energy.", "known_errors": ["Against 15 barriers of small molecules on Ru, Rh, Ir and NiAl, derived from measurements (three are those of functionals that match molecular beams, one of them RPBE), the mean absolute error was 0.41 eV (46% of the mean size) in rev-vdW-DF2, 0.50 (55%) in r²SCAN+rVV10, 0.35 (39%) in optB88-vdW and 0.16 (18%) in RPBE. On average rev-vdW-DF2 put the 7 from the gas 0.56 eV (77%) too low, the 5 splittings on the surface 0.29 eV (31%) too low and the 3 recombinations 0.28 eV (22%) too high. In rev-vdW-DF2, 29 differences between them of over 0.2 eV (0.87 on average) were 58% off, and 86% had the right sign. So rev-vdW-DF2 missed our pass mark (0.2 eV and 25%, with differences under 50% off and 85% right in sign). RPBE met it. Trends between faces are barely tested. No measured case had a halogen, a precursor or a large ligand, or was on Mo or a silicide.", "A random 162 steps were searched again on PET-MAD alone, about three times as hard and from another seed. In rev-vdW-DF2 its top was over 0.1 eV lower (about 14% of a typical barrier) in 24, and that much higher in 11. Only 10 of the lower ones were converged saddles that lead to the products, and those were at most 0.5 eV lower.", "As a test of the program alone, VASP made r²SCAN+rVV10 single points on the same structures for 1099 steps of smaller fragments without spin. Its barriers differed from our DFT code's by a mean 0.004 eV (0.6% of their mean size), and by at most 0.03."], "outcome": "The top is a saddle that was converged on DFT's forces, with a negative curvature along its mode. DFT relaxations from its two sides gave the structures before and after it. Those could stop at 0.05 eV/Å, so either may be a shelf and no true minimum.", "top_above_the_reactants_eV": {"rev-vdW-DF2": 1.88, "r²SCAN+rVV10": 1.99, "optB88-vdW": 1.88, "RPBE": 2.11, "range": "0.23 eV, 12% of their mean size (0.11 eV without RPBE)"}, "reaction_energy_eV": {"rev-vdW-DF2": -0.05, "r²SCAN+rVV10": -0.08, "optB88-vdW": -0.03, "RPBE": 0.02, "range": "0.10 eV, of values near zero (0.05 eV without RPBE)", "signs": "too near zero to tell"}, "rates": {"about": "By transition-state theory, at kT/h over the highest in free energy of the top and the two sides, with no tunnelling, diffusion or count of equivalent paths. Where two fragments meet, a constant is per site, and is to be multiplied by both coverages. The adsorbate's atoms vibrate harmonically on a rigid slab, with imaginary modes and those under 50 cm⁻¹ raised to that, which understates the entropy of what is loosely bound.", "°C": [200, 300, 400], "forward": {"rev-vdW-DF2_zero_point_change_to_the_top_eV": -0.11, "rev-vdW-DF2_prefactor_over_the_top_at_300_°C_per_s": "1.2e+13", "log10_rate_constant_per_s": {"rev-vdW-DF2": [-5.8, -2.5, -0.1], "r²SCAN+rVV10": [-7.0, -3.5, -0.9], "optB88-vdW": [-5.9, -2.5, -0.1], "RPBE": [-8.2, -4.4, -1.8], "range": [2.4, 1.9, 1.7], "range_without_RPBE": [1.2, 1.0, 0.8]}}, "backward": {"rev-vdW-DF2_zero_point_change_to_the_top_eV": -0.14, "rev-vdW-DF2_prefactor_over_the_top_at_300_°C_per_s": "2.8e+12", "log10_rate_constant_per_s": {"rev-vdW-DF2": [-6.6, -3.3, -0.9], "r²SCAN+rVV10": [-8.1, -4.5, -2.0], "optB88-vdW": [-6.5, -3.1, -0.8], "RPBE": [-8.3, -4.7, -2.1], "range": [1.8, 1.6, 1.3], "range_without_RPBE": [1.6, 1.4, 1.2]}}}, "in_rev-vdW-DF2": {"apart": {"CH3C(C)C(CH3)CHO*": "C to 3 Ru; C to 2 Ru (×2); C to 1 Ru (×2); H to 1 Ru; O to 1 Ru", "O*": "O to 2 Ru", "CH3C(C)C(CH3)CO*": "C to 3 Ru; C to 1 Ru; C to 2 Ru; O to 2 Ru", "OH*": "O to 2 Ru"}, "along_the_path": {"before": {"eV_against_the_top_on_the_structures_mesh": -0.83, "parting_C12–H13_Å": 1.1, "forming_H13–O15_Å": 3.04, "bonded": "C to 4 Ru; C to 1 Ru (×3); O to 2 Ru (×2)"}, "top": {"eV_against_the_top_on_the_structures_mesh": 0.0, "parting_C12–H13_Å": 1.36, "forming_H13–O15_Å": 1.25, "bonded": "C to 4 Ru; C to 1 Ru; C to 2 Ru; O to 1 Ru; O to 2 Ru"}, "after": {"eV_against_the_top_on_the_structures_mesh": -0.94, "parting_C12–H13_Å": 2.46, "forming_H13–O15_Å": 0.98, "bonded": "C to 4 Ru; C to 1 Ru; C to 3 Ru; O to 1 Ru; O to 2 Ru"}}, "at_the_top": {"bonds_to_the_slab_Å": {"C1–Ru(s)": [2.08, 2.09, 2.19, 2.31], "C7–Ru(s)": [2.3], "C12–Ru(s)": [2.27, 2.46], "O14–Ru(s)": [2.04], "O15–Ru(s)": [1.99, 2.03]}, "own_bonds_Å": {"C1–C2": 1.45, "C2–C3": 1.51, "C2–C7": 1.42, "C7–C8": 1.5, "C7–C12": 1.47, "C12–H13": 1.36, "C12–O14": 1.32, "H13–O15": 1.25}, "bader_charge_e": -1.7, "bader_charges_e": {"C1": -0.53, "C2": -0.05, "C3": 0.01, "C7": -0.1, "C8": 0.03, "C12": 0.36, "O14": -1.01, "O15": -0.91}, "work_function_eV": {"clean": 4.87, "with_it": 4.6}, "d_band_centre_of_the_bonded_atoms_when_clean_eV": -1.44, "largest_move_of_a_slab_atom_Å": 0.17, "wavenumbers_cm-1": "1383i 95 109 137 162 179 202 207 248 282 301 315 326 397 413 446 508 541 564 591 610 772 900 956 981 990 1039 1069 1155 1239 1266 1296 1339 1349 1373 1399 1405 1422 1434 2903 2908 2952 2972 2997 3016", "structure_Å": "C1 0.00 0.00 0.12; C2 -1.05 0.14 1.12; C3 -1.08 1.33 2.04; H4 -2.11 1.68 2.22; H5 -0.50 2.17 1.62; H6 -0.64 1.05 3.01; C7 -1.84 -1.01 1.41; C8 -2.77 -1.07 2.59; H9 -3.49 -1.90 2.48; H10 -3.33 -0.14 2.73; H11 -2.20 -1.27 3.52; C12 -1.30 -2.26 0.87; H13 0.03 -2.53 1.03; O14 -1.92 -3.38 1.19; O15 1.23 -2.76 1.21; Ru(s) -0.68 1.12 -1.51; Ru(s) -0.39 -1.60 -1.32; Ru(s) 1.57 1.33 -0.15; Ru(s) 1.88 -1.33 -0.07; Ru(s) -2.79 -0.50 -0.62; Ru(s) -2.53 -3.27 -0.76; Ru(s) 2.13 -3.99 -0.07"}}, "run_times": ["a search for a fragment's poses with the learned potential PET-MAD (94 atoms): 738 s on 16 vCPUs (AMD EPYC).", "a search for a step's saddles with the learned potential PET-MAD (95 atoms): 4,108 s on 16 vCPUs (Intel Xeon).", "rev-vdW-DF2 search for a saddle and its ends in our DFT code, with the learned potential PET-MAD choosing the steps (95 atoms): 824 s on 16 vCPUs (AMD EPYC).", "rev-vdW-DF2 relaxation of a slab in our DFT code (80 atoms): 45 s on 16 vCPUs (AMD EPYC).", "rev-vdW-DF2 single point on a slab in our DFT code, with a search for lower electronic states, 3 runs (80 to 95 atoms): 31 to 585 s each on 16 vCPUs (AMD EPYC).", "r²SCAN+rVV10 single point on a slab in our DFT code, with a search for lower electronic states, 2 runs (80 to 95 atoms): 170 to 665 s each on 16 vCPUs (AMD EPYC, Intel Xeon).", "optB88-vdW single point on a slab in our DFT code, with a search for lower electronic states, 2 runs (80 to 95 atoms): 45 to 97 s each on 16 vCPUs (AMD EPYC, Intel Xeon).", "RPBE single point on a slab in our DFT code, with a search for lower electronic states, 2 runs (80 to 95 atoms): 39 to 73 s each on 16 vCPUs (AMD EPYC).", "searches for saddles and their ends with a learned potential, and not DFT (95 atoms): 18 s on one shared H100.", "rev-vdW-DF2 force constants of an adsorbate by finite differences in our DFT code, 3 runs (95 atoms): 705 to 2,200 s each on 16 vCPUs (AMD EPYC, Intel Xeon)."]}